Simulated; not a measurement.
{"formula": "LaCuSi", "space_group": "P6_3/mmc", "property": "vacancy", "of": {"defect": "La vacancy", "charge": 0}, "method": {"name": "r²SCAN supercell, relaxed in a fixed cell", "program": "our DFT code", "known_error": "In 25 pure metals the vacancy's energy was 0.3 eV from the measured one on average and up to 1.1 eV off; no alloy or metallic compound was checked, and of magnetic compounds only two oxides, whose O vacancies were 0.3 and 0.9 eV too high."}, "notes": ["It is in a supercell of 48 atoms that repeats every 11.1 Å.", "In the compound the chemical potential of La is at most its element's, and wherever it is lower, the vacancy costs less by as much."], "structure": {"cell": {"a": 4.215, "c": 8.391}, "sites": [["La", "2a", 0, 0, 0], ["Cu", "2c", "1/3", "2/3", 0.25], ["Si", "2d", "1/3", "2/3", 0.75]], "relaxed_in": "r²SCAN", "starting_structure": "a measured one from the Crystallography Open Database"}, "values": {"formation_energy_with_its_atom_put_in_its_element_eV": 4.4, "the_same_with_no_atom_moved_eV": 4.62, "element_as": "double hcp La (space group P6_3/mmc)", "change_of_net_moment_muB": 0.0}, "ground_state": {"method": "r²SCAN", "program": "our DFT code", "energy_above_hull_meV_per_atom": 0, "magnetic_order": "none"}, "notes_on_the_results": {"notes": ["Relaxing moves the nearest atoms: 6 Cu by 0.02 Å inwards; 6 Si by 0.08 Å outwards.", "A learned potential (PET-OMat) gave DFT its first guess, and found no other low minimum by pushing the atoms around this vacancy.", "The remaining notes are on the crystal's structure and ground state.", "An estimate puts this formula's other structure higher. It rests on a stored DFT result in VASP's r²SCAN, shifted by a fit to the scale of our DFT code's r²SCAN. Only the shift depends on a structure that a learned potential relaxed."]}, "run_times": {"this_property": ["The learned potential PET-OMat, relaxations of a supercell with a vacancy (47 atoms, 1 defect position): 26 s on 16 vCPUs (AMD EPYC).", "Our DFT code, r²SCAN relaxation in a fixed cell, 2 runs (16 k-points, 4 steps): 30 s (47 atoms) and 49 s (48 atoms) on 16 vCPUs.", "Our DFT code, r²SCAN single point, 4 runs (47 atoms): from 15 s (16 k-points) to 75 s (144 k-points) on 16 vCPUs (AMD EPYC), summing to 2.9 min.", "Our DFT code, r²SCAN single point, 2 runs (6 atoms): 8 s (128 k-points) and 27 s (1,152 k-points) on 4 vCPUs (AMD EPYC).", "Together these used 77 vCPU-minutes.", "Its runs, timed or not, include those on the perfect crystal, but not any shared ones behind its element's energy."]}}